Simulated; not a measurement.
{"formula": "Au6ZnGa2", "space_group": "C2/m", "property": "relaxed structure and formation energy", "method": {"name": "r²SCAN", "program": "dft", "known_error": "On alloys and other crystals with few anions or none in our tests, it missed measured formation enthalpies by 0.05 eV per atom and volumes by 1.5% on average. Its competing phases and elements may have used any of our builds. Put on one zero, their energies agreed within 0.13 meV per atom in nine of ten, but about one magnetic run in fifty ended in another state."}, "notes": ["A learned potential took the relaxation's first steps, and DFT finished it. No distortion of lower symmetry was looked for, except any that an order of spins or orbitals brings, so the crystal may be unstable against one.", "The values with spin–orbit coupling rest on a further run, with no atom moved. All the others leave it out.", "The hull is built from a list of measured and predicted phases of these elements, in the same method. Most of those were relaxed by a learned potential and then loosely by DFT, which in a few left the potential's cell as it was.", "In our tests the cohesive energies of 22 transition metals missed by 0.4 eV per atom on average, and a compound carries its elements' errors in proportion.", "The states at the Fermi level are averaged over about 0.1 eV.", "A label such as Au1 counts that element's sites, in the structure's order.", "The formation energy is relative to fcc Au, hcp Zn and α-Ga.", "Our list of phases has no other structure of this formula, so none was compared."], "values": {"formation_energy_eV_per_atom": -0.112, "energy_above_hull_meV_per_atom": 58, "cohesive_energy_eV_per_atom": 3.19, "band_gap_eV": 0.0, "states_at_fermi_level_per_eV_per_atom": 0.27, "unenhanced_sommerfeld_coefficient_mJ_per_K2_per_mol_of_atoms": 0.65, "density_g_per_cm3": 14.42, "volume_Å3_per_atom": 17.74, "magnetic_order": "none", "formation_energy_with_spin_orbit_eV_per_atom": -0.114, "band_gap_with_spin_orbit_eV": 0.0, "states_at_fermi_level_with_spin_orbit_per_eV_per_atom": 0.28, "dimensions_of_bonding": 3, "is_polar": false, "nearest_neighbours_Å": {"Au–Ga": 2.62, "Au–Zn": 2.7}, "neighbours": {"Au1": "2 Ga at 2.69 and 2.72 Å, 1 Zn at 2.77 Å and 8 Au at 2.85 to 3.00 Å", "Au2": "3 Ga (2 at 2.62 and 1 at 2.64 Å), 1 Zn at 2.78 Å and 5 Au at 2.85 to 3.10 Å", "Au3": "2 Zn at 2.70 Å, 6 Au at 2.82 to 3.10 Å and 2 Ga at 2.86 Å", "Zn": "8 Au (4 at 2.70, 2 at 2.77 and 2 at 2.78 Å) and 2 Ga at 2.78 Å", "Ga": "7 Au at 2.62 to 2.86 Å and 1 Zn at 2.78 Å"}, "shortest_distances_of_other_pairs_Å": {"Ga–Ga": 3.39}, "lowest_mixture_of_other_formulas": [{"formula": "Au3Ga2", "space_group": "Pnma", "share_of_atoms": 0.556, "formation_energy_eV_per_atom": -0.187, "structure_is_from": "Alexandria"}, {"formula": "Au3Zn", "space_group": "Cmce", "share_of_atoms": 0.444, "formation_energy_eV_per_atom": -0.149, "structure_is_from": "the Materials Project"}], "energy_above_that_mixture_meV_per_atom": 58}, "structure": {"cell": {"a": 11.65, "b": 4.609, "c": 7.49, "beta": 127.45}, "sites": [["Au", "4i", 0.1665, 0, 0.8498], ["Au", "4i", 0.2973, 0, 0.3346], ["Au", "4i", 0.4899, 0, 0.178], ["Zn", "2a", 0, 0, 0], ["Ga", "4i", 0.1269, 0, 0.4565]], "relaxed_in": "r²SCAN", "before_relaxation": {"source": "a calculated one from the Alexandria database", "space_group": "C2/m", "cell": {"a": 11.661, "b": 4.704, "c": 7.619, "beta": 127.99}, "sites": [["Au", "4i", 0.1692, 0, 0.8539], ["Au", "4i", 0.3007, 0, 0.3348], ["Au", "4i", 0.494, 0, 0.1809], ["Zn", "2a", 0, 0, 0], ["Ga", "4i", 0.1292, 0, 0.4611]]}}, "notes_on_the_results": {"notes": ["No lower state came from starting with parallel spins."]}, "run_times": {"relaxation_and_ground_state": ["The learned potential PET-MAD, first guess at the structure, which DFT may not use (9 atoms): 14 s on 4 vCPUs (AMD EPYC).", "r²SCAN single point, 2 runs (9 atoms): 14 s (240 k-points, light settings) and 15 s (60 k-points, spin-polarised) on 4 vCPUs (AMD EPYC).", "r²SCAN single point, 3 runs (9 atoms): from 8 s (240 k-points, spin-polarised, light settings) to 13 s (576 k-points) on 16 vCPUs (AMD EPYC), summing to 30 s.", "r²SCAN relaxation, 2 runs (9 atoms): 18 s (240 k-points, 8 steps) and 21 s (576 k-points, 5 steps) on 16 vCPUs (AMD EPYC).", "r²SCAN single point with band energies (9 atoms, 288 k-points, bands at 386 k-points): 18 s on 16 vCPUs (AMD EPYC).", "r²SCAN single point with density of states (9 atoms, 144 k-points, 1,152-point k-mesh for the density of states): 12 s on 16 vCPUs (AMD EPYC).", "r²SCAN+SOC single point with density of states (9 atoms, 144 k-points, 1,152-point k-mesh for the density of states): 46 s on 16 vCPUs (AMD EPYC).", "Together these used 42 vCPU-minutes."]}}